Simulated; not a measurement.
{"material": "Hf(0001) on LiYF₄(112) (scheelite structure)", "family": "metal films on oxides and halides", "design": {"metal": "Hf(0001)", "substrate": "LiYF4(112)"}, "interface": "Hf(0001) on LiYF₄(112) (scheelite structure)", "metal_structure": "hcp", "model": "A clean film on a clean face, at 0 K. It is strained to a common cell with at least six of its atoms to a layer, and never to a smaller one or a multiple of that, even where the two lattices match, so it usually meets the face at many different sites. The work of adhesion is the work to part them, or twice the metal's surface energy if that is less. The contact angle follows from it by the Young–Dupré equation.", "method": "r²SCAN+rVV10 with PAW at 450 eV, in the DFT code. The learned potential PET-MAD searched for the face's reconstruction and the film's placing, and DFT relaxed the lowest that it found, with the ceramic's lower half held and the film's outer layers rigid. There is no dipole correction. Each material's crystal and surface energy, and an insulator's band edges, were calculated once beforehand, and aren't among this design's timed runs.", "check_against_measurements": {"summary": "The work of adhesion was compared with published wetting, mostly read at second hand (Harding 1970, Ogino 1973, Li 1992, Gladkikh 2015, and others). Nearly all is of liquid drops, whose works were divided by 0.78, the median ratio of the liquids' measured tensions to the calculated surface energies. On 46 pairs, changes were 0.73 J/m² off, against 0.84 for predicting none, but changes of substrate alone were no better than predicting none, and Fe, Co and Ni on silica came out about 1 J/m² too low. So the least change is supported only for a change of metal. A single contact angle, fitted to all pairs, does better, at 0.60. Pairs that reacted in the laboratory were left out, though some are allowed here, such as Ti on MgO. The angle was not scored, and the height and the barrier are unchecked. Three pairs that were found later, on Y₂O₃ and BaTiO₃, were missed by 0.4 to 0.6 J/m², and leave those figures nearly as they are. Only 16 of the listed crystals were compared, so the rest are unchecked, as are films of Sb, Bi and compounds.", "properties": {"work of adhesion": {"bar": "missed, with an error in a change of 0.73 J/m² where at most 0.45 was allowed, and 73% of signs right where 80% were needed", "least_change_taken_as_resolved": "0.8 J/m²"}}, "failed": {"a work of adhesion's change between two substrates": "an error in a change of 0.68 J/m², against a bar of 0.45 and 0.60 for predicting no change"}}, "work_of_adhesion_J_per_m2": 0.91, "work_to_part_J_per_m2": 0.91, "work_to_part_before_sides_relax_J_per_m2": 1.67, "work_to_part_by_PET_MAD_J_per_m2": 0.87, "given_back_as_sides_relax_J_per_m2": {"film": 0.2, "ceramic": 0.56}, "contact_angle_degrees": 125, "metal_surface_energy_J_per_m2": 2.17, "ceramic_surface_energy_mean_of_both_faces_J_per_m2": 0.75, "first_layer_above_highest_ceramic_atom_angstrom": 1.84, "first_layer_to_nearest_ceramic_atom": {"Hf–F": {"least_angstrom": 2.1, "mean_angstrom": 2.75, "film_atoms": 16, "film_atoms_near_the_least": 9, "near_means_within_angstrom": 0.35}, "Hf–Li": {"least_angstrom": 3.25, "mean_angstrom": 3.86, "film_atoms": 16, "film_atoms_near_the_least": 5, "near_means_within_angstrom": 0.35}, "Hf–Y": {"least_angstrom": 3.38, "mean_angstrom": 3.82, "film_atoms": 16, "film_atoms_near_the_least": 9, "near_means_within_angstrom": 0.35}}, "in_the_top_angstrom_of_a_cell_of_the_bare_face": "4 F", "area_angstrom2": 140.8, "film_principal_strains": [0.0142, -0.0131], "angle_as_laid_between_film_shortest_in_plane_bond_and_face_shortest_repeat_degrees": 0.0, "k_mesh": [4, 1, 1], "electron_barrier_with_HSE06_edges_eV": 3.28, "ceramic_HSE06_gap_on_its_mesh_eV": 10.41, "barrier_range_over_the_middle_atoms_eV": 0.75, "barrier_definition": "The bulk's HSE06 conduction edge, lined up on the electrostatic potential at the slab's middle atoms, less the slab's r²SCAN+rVV10 Fermi level. The range is the span of those atoms' line-ups. That span is between single sites of a thin, relaxed slab, and isn't the mean's error. In 173 test designs the innermost atoms alone moved the mean by at most about 0.25 eV.", "bulk_HSE06_and_r2SCAN_edges_seconds_on_16_CPUs": 134, "crystals": ["LiYF₄ is indexed in I41/a, with a = 5.135 Å, c = 10.692 Å, as DFT relaxed it. It started from the Crystallography Open Database's entry 2001129, which PET-MAD relaxed first."], "structure_relaxed_by_PET_MAD": {"cell_angstrom": [[0.0, 6.462, 0.0], [-21.784, 0.0, 0.0], [0.0, 0.0, 29.099]], "elements": ["F", "F", "F", "F", "F", "F", "F", "F", "F", "F", "F", "F", "Li", "Li", "Li", "Li", "Li", "Li", "Y", "Y", "Y", "Y", "Y", "Y", "F", "F", "F", "F", "F", "F", "F", "F", "F", "F", "F", "F", "F", "F", "F", "F", "F", "F", "F", "F", "F", "F", "F", "F", "Li", "Li", "Li", "Li", "Li", "Li", "Y", "Y", "Y", "Y", "Y", "Y", "F", "F", "F", "F", "F", "F", "F", "F", "F", "F", "F", "F", "F", "F", "F", "F", "F", "F", "F", "F", "F", "F", "F", "F", "Li", "Li", "Li", "Li", "Li", "Li", "Y", "Y", "Y", "Y", "Y", "Y", "F", "F", "F", "F", "F", "F", "F", "F", "F", "F", "F", "F", "Hf", "Hf", "Hf", "Hf", "Hf", "Hf", "Hf", "Hf", "Hf", "Hf", "Hf", "Hf", "Hf", "Hf", "Hf", "Hf", "Hf", "Hf", "Hf", "Hf", "Hf", "Hf", "Hf", "Hf", "Hf", "Hf", "Hf", "Hf", "Hf", "Hf", "Hf", "Hf", "Hf", "Hf", "Hf", "Hf", "Hf", "Hf", "Hf", "Hf", "Hf", "Hf", "Hf", "Hf", "Hf", "Hf", "Hf", "Hf", "Hf", "Hf", "Hf", "Hf", "Hf", "Hf", "Hf", "Hf", "Hf", "Hf", "Hf", "Hf", "Hf", "Hf", "Hf", "Hf"], "positions_angstrom": [[-1.198, 0.809, 5.5], [-8.459, 0.809, 5.5], [-15.721, 0.809, 5.5], [-5.635, 1.029, 5.938], [-12.896, 1.029, 5.938], [-20.157, 1.029, 5.938], [-3.721, 5.167, 5.834], [-10.982, 5.167, 5.834], [-18.244, 5.167, 5.834], [-7.106, 4.51, 6.214], [-14.367, 4.51, 6.214], [-21.628, 4.51, 6.214], [-5.363, 5.692, 6.499], [-12.624, 5.692, 6.499], [-19.885, 5.692, 6.499], [-3.734, 2.269, 6.659], [-10.995, 2.269, 6.659], [-18.256, 2.269, 6.659], [-1.832, 5.529, 6.69], [-9.093, 5.529, 6.69], [-16.354, 5.529, 6.69], [-21.757, 2.245, 6.705], [-7.234, 2.245, 6.705], [-14.495, 2.245, 6.705], [-2.033, 3.228, 6.669], [-9.295, 3.228, 6.669], [-16.556, 3.228, 6.669], [-5.236, 2.961, 7.533], [-12.498, 2.961, 7.533], [-19.759, 2.961, 7.533], [-3.098, 0.779, 7.56], [-10.359, 0.779, 7.56], [-17.621, 0.779, 7.56], [-0.351, 0.409, 7.892], [-7.612, 0.409, 7.892], [-14.873, 0.409, 7.892], [-5.026, 5.452, 8.483], [-12.287, 5.452, 8.483], [-19.549, 5.452, 8.483], [-2.23, 5.169, 8.842], [-9.491, 5.169, 8.842], [-16.752, 5.169, 8.842], [-0.229, 3.07, 8.804], [-7.491, 3.07, 8.804], [-14.752, 3.07, 8.804], [-3.422, 2.619, 9.544], [-10.683, 2.619, 9.544], [-17.945, 2.619, 9.544], [-1.815, 3.574, 9.684], [-9.077, 3.574, 9.684], [-16.338, 3.574, 9.684], [0.0, 0.343, 9.683], [-7.261, 0.343, 9.683], [-14.523, 0.343, 9.683], [-5.446, 3.574, 9.684], [-12.707, 3.574, 9.684], [-19.969, 3.574, 9.684], [-3.631, 0.343, 9.683], [-10.892, 0.343, 9.683], [-18.153, 0.343, 9.683], [-5.673, 1.321, 9.871], [-12.905, 1.272, 9.962], [-20.175, 1.308, 9.92], [-1.614, 0.834, 10.592], [-8.844, 0.764, 10.636], [-16.14, 0.801, 10.592], [-6.82, 5.203, 10.618], [-14.097, 5.144, 10.578], [-21.433, 5.153, 10.531], [-4.058, 4.934, 10.85], [-11.282, 4.951, 10.934], [-18.642, 4.973, 10.91], [-1.63, 3.406, 11.628], [-8.593, 3.424, 11.7], [-15.861, 3.284, 11.568], [-5.782, 3.205, 11.954], [-13.116, 3.077, 11.808], [-20.492, 3.174, 11.946], [-3.9, 1.058, 11.854], [-11.009, 1.078, 11.986], [-18.392, 1.066, 11.98], [-6.887, 0.648, 12.672], [-14.234, 0.403, 12.606], [-21.642, 0.632, 12.594], [-5.293, 1.64, 12.886], [-12.746, 1.417, 12.418], [-20.002, 1.544, 12.772], [-3.453, 4.414, 12.476], [-10.632, 4.516, 12.645], [-18.201, 4.919, 12.681], [-1.958, 1.464, 12.764], [-8.961, 1.484, 12.783], [-16.357, 1.435, 12.779], [-21.855, 4.825, 12.671], [-7.013, 4.868, 12.798], [-14.47, 4.645, 12.727], [-2.094, 5.688, 12.712], [-9.156, 5.663, 13.063], [-16.483, 5.668, 12.697], [-4.764, 5.246, 13.527], [-12.313, 4.586, 13.625], [-19.886, 5.32, 13.627], [-3.534, 2.839, 13.718], [-10.095, 3.057, 13.89], [-17.572, 3.418, 13.572], [-0.788, 3.102, 13.957], [-7.458, 3.081, 14.098], [-14.735, 2.629, 13.762], [-28.626, 10.548, 16.113], [-28.502, 7.132, 16.062], [-25.674, 8.64, 15.868], [-22.982, 10.396, 16.009], [-25.909, 5.655, 15.558], [-23.051, 6.94, 16.132], [-20.233, 8.706, 16.225], [-17.607, 10.173, 15.682], [-20.257, 5.494, 15.782], [-17.54, 7.232, 16.207], [-14.916, 8.922, 15.932], [-12.296, 10.733, 15.73], [-14.922, 5.672, 16.208], [-12.152, 7.252, 16.227], [-31.349, 8.865, 15.955], [-31.189, 5.919, 15.93], [-29.377, 8.838, 18.438], [-29.389, 5.61, 18.544], [-26.591, 7.134, 18.403], [-23.872, 8.768, 18.459], [-26.605, 10.385, 18.36], [-23.954, 5.492, 18.511], [-21.148, 7.111, 18.505], [-18.432, 8.853, 18.57], [-21.191, 10.442, 18.486], [-18.462, 5.561, 18.474], [-15.69, 7.261, 18.576], [-13.017, 8.944, 18.462], [-15.793, 10.471, 18.523], [-13.021, 5.615, 18.554], [-32.066, 7.287, 18.543], [-32.11, 10.542, 18.344], [-28.49, 10.442, 21.085], [-28.49, 7.211, 21.085], [-25.767, 8.827, 21.085], [-23.044, 10.442, 21.085], [-25.767, 5.596, 21.085], [-23.044, 7.211, 21.085], [-20.321, 8.827, 21.085], [-17.598, 10.442, 21.085], [-20.321, 5.596, 21.085], [-17.598, 7.211, 21.085], [-14.875, 8.827, 21.085], [-12.152, 10.442, 21.085], [-14.875, 5.596, 21.085], [-12.152, 7.211, 21.085], [-31.213, 8.827, 21.085], [-31.213, 5.596, 21.085], [-29.398, 8.827, 23.599], [-29.398, 5.596, 23.599], [-26.675, 7.211, 23.599], [-23.952, 8.827, 23.599], [-26.675, 10.442, 23.599], [-23.952, 5.596, 23.599], [-21.229, 7.211, 23.599], [-18.506, 8.827, 23.599], [-21.229, 10.442, 23.599], [-18.506, 5.596, 23.599], [-15.783, 7.211, 23.599], [-13.06, 8.827, 23.599], [-15.783, 10.442, 23.599], [-13.06, 5.596, 23.599], [-32.121, 7.211, 23.599], [-32.121, 10.442, 23.599]]}, "structure_relaxed_by_DFT": {"cell_angstrom": [[0.0, 6.462, 0.0], [-21.784, 0.0, 0.0], [0.0, 0.0, 29.099]], "elements": ["F", "F", "F", "F", "F", "F", "F", "F", "F", "F", "F", "F", "Li", "Li", "Li", "Li", "Li", "Li", "Y", "Y", "Y", "Y", "Y", "Y", "F", "F", "F", "F", "F", "F", "F", "F", "F", "F", "F", "F", "F", "F", "F", "F", "F", "F", "F", "F", "F", "F", "F", "F", "Li", "Li", "Li", "Li", "Li", "Li", "Y", "Y", "Y", "Y", "Y", "Y", "F", "F", "F", "F", "F", "F", "F", "F", "F", "F", "F", "F", "F", "F", "F", "F", "F", "F", "F", "F", "F", "F", "F", "F", "Li", "Li", "Li", "Li", "Li", "Li", "Y", "Y", "Y", "Y", "Y", "Y", "F", "F", "F", "F", "F", "F", "F", "F", "F", "F", "F", "F", "Hf", "Hf", "Hf", "Hf", "Hf", "Hf", "Hf", "Hf", "Hf", "Hf", "Hf", "Hf", "Hf", "Hf", "Hf", "Hf", "Hf", "Hf", "Hf", "Hf", "Hf", "Hf", "Hf", "Hf", "Hf", "Hf", "Hf", "Hf", "Hf", "Hf", "Hf", "Hf", "Hf", "Hf", "Hf", "Hf", "Hf", "Hf", "Hf", "Hf", "Hf", "Hf", "Hf", "Hf", "Hf", "Hf", "Hf", "Hf", "Hf", "Hf", "Hf", "Hf", "Hf", "Hf", "Hf", "Hf", "Hf", "Hf", "Hf", "Hf", "Hf", "Hf", "Hf", "Hf"], "positions_angstrom": [[-1.198, 0.809, 5.5], [-8.459, 0.809, 5.5], [-15.721, 0.809, 5.5], [-5.635, 1.029, 5.938], [-12.896, 1.029, 5.938], [-20.157, 1.029, 5.938], [-3.721, 5.167, 5.834], [-10.982, 5.167, 5.834], [-18.244, 5.167, 5.834], [-7.106, 4.51, 6.214], [-14.367, 4.51, 6.214], [-21.628, 4.51, 6.214], [-5.363, 5.692, 6.499], [-12.624, 5.692, 6.499], [-19.885, 5.692, 6.499], [-3.734, 2.269, 6.659], [-10.995, 2.269, 6.659], [-18.256, 2.269, 6.659], [-1.832, 5.529, 6.69], [-9.093, 5.529, 6.69], [-16.354, 5.529, 6.69], [-21.757, 2.245, 6.705], [-7.234, 2.245, 6.705], [-14.495, 2.245, 6.705], [-2.033, 3.228, 6.669], [-9.295, 3.228, 6.669], [-16.556, 3.228, 6.669], [-5.236, 2.961, 7.533], [-12.498, 2.961, 7.533], [-19.759, 2.961, 7.533], [-3.098, 0.779, 7.56], [-10.359, 0.779, 7.56], [-17.621, 0.779, 7.56], [-0.351, 0.409, 7.892], [-7.612, 0.409, 7.892], [-14.873, 0.409, 7.892], [-5.026, 5.452, 8.483], [-12.287, 5.452, 8.483], [-19.549, 5.452, 8.483], [-2.23, 5.169, 8.842], [-9.491, 5.169, 8.842], [-16.752, 5.169, 8.842], [-0.229, 3.07, 8.804], [-7.491, 3.07, 8.804], [-14.752, 3.07, 8.804], [-3.422, 2.619, 9.544], [-10.683, 2.619, 9.544], [-17.945, 2.619, 9.544], [-1.815, 3.574, 9.684], [-9.077, 3.574, 9.684], [-16.338, 3.574, 9.684], [0.0, 0.343, 9.683], [-7.261, 0.343, 9.683], [-14.523, 0.343, 9.683], [-5.446, 3.574, 9.684], [-12.707, 3.574, 9.684], [-19.969, 3.574, 9.684], [-3.631, 0.343, 9.683], [-10.892, 0.343, 9.683], [-18.153, 0.343, 9.683], [-5.664, 1.319, 9.816], [-12.9, 1.29, 9.8], [-20.174, 1.31, 9.837], [-1.624, 0.853, 10.515], [-8.858, 0.814, 10.515], [-16.143, 0.839, 10.498], [-6.813, 5.186, 10.541], [-14.1, 5.145, 10.521], [-21.436, 5.138, 10.48], [-4.051, 4.949, 10.828], [-11.29, 4.946, 10.918], [-18.652, 4.975, 10.89], [-1.602, 3.368, 11.611], [-8.434, 3.308, 11.643], [-15.866, 3.302, 11.525], [-5.675, 3.218, 11.9], [-13.153, 3.056, 11.763], [-20.478, 3.157, 11.885], [-3.873, 1.095, 11.84], [-11.038, 1.112, 11.914], [-18.38, 1.073, 11.9], [-6.878, 0.643, 12.504], [-14.227, 0.447, 12.475], [-21.608, 0.617, 12.437], [-5.33, 1.636, 12.826], [-12.718, 1.513, 12.702], [-19.99, 1.52, 12.745], [-3.433, 4.395, 12.466], [-10.647, 4.576, 12.673], [-18.183, 4.935, 12.67], [-1.905, 1.436, 12.759], [-8.972, 1.422, 12.719], [-16.334, 1.445, 12.721], [-21.83, 4.817, 12.647], [-6.983, 4.857, 12.742], [-14.477, 4.685, 12.696], [-2.067, 5.672, 12.585], [-9.1, 5.635, 12.701], [-16.486, 5.686, 12.568], [-4.749, 5.204, 13.516], [-12.323, 4.531, 13.602], [-19.85, 5.307, 13.574], [-3.41, 2.898, 13.784], [-9.932, 3.099, 13.836], [-17.559, 3.414, 13.553], [-0.691, 3.086, 13.962], [-7.168, 3.071, 14.096], [-14.74, 2.663, 13.728], [-28.686, 10.566, 16.039], [-28.543, 7.174, 15.998], [-25.657, 8.617, 15.839], [-23.016, 10.43, 15.936], [-25.958, 5.663, 15.542], [-23.031, 6.939, 16.072], [-20.298, 8.709, 16.143], [-17.651, 10.181, 15.633], [-20.223, 5.581, 15.724], [-17.542, 7.233, 16.174], [-14.905, 8.92, 15.866], [-12.282, 10.753, 15.701], [-14.95, 5.644, 16.183], [-12.226, 7.254, 16.204], [-31.4, 8.873, 15.921], [-31.241, 5.87, 16.024], [-29.41, 8.848, 18.349], [-29.406, 5.644, 18.464], [-26.624, 7.114, 18.318], [-23.87, 8.782, 18.332], [-26.618, 10.375, 18.207], [-24.024, 5.485, 18.374], [-21.144, 7.081, 18.393], [-18.485, 8.873, 18.46], [-21.238, 10.467, 18.347], [-18.476, 5.492, 18.364], [-15.678, 7.28, 18.477], [-13.066, 8.998, 18.383], [-15.852, 10.422, 18.43], [-13.023, 5.588, 18.478], [-32.111, 7.312, 18.48], [-32.144, 10.518, 18.298], [-28.534, 10.45, 20.994], [-28.534, 7.219, 20.994], [-25.811, 8.835, 20.994], [-23.088, 10.45, 20.994], [-25.811, 5.604, 20.994], [-23.088, 7.219, 20.994], [-20.365, 8.835, 20.994], [-17.642, 10.45, 20.994], [-20.365, 5.604, 20.994], [-17.642, 7.219, 20.994], [-14.919, 8.835, 20.994], [-12.196, 10.45, 20.994], [-14.919, 5.604, 20.994], [-12.196, 7.219, 20.994], [-31.257, 8.835, 20.994], [-31.257, 5.604, 20.994], [-29.442, 8.835, 23.508], [-29.442, 5.604, 23.508], [-26.718, 7.219, 23.508], [-23.996, 8.835, 23.508], [-26.718, 10.45, 23.508], [-23.996, 5.604, 23.508], [-21.272, 7.219, 23.508], [-18.55, 8.835, 23.508], [-21.272, 10.45, 23.508], [-18.55, 5.604, 23.508], [-15.826, 7.219, 23.508], [-13.104, 8.835, 23.508], [-15.826, 10.45, 23.508], [-13.104, 5.604, 23.508], [-32.164, 7.219, 23.508], [-32.164, 10.45, 23.508]]}, "notes_on_the_results": {"warnings": ["The ceramic's top, from which the height is taken, is at its highest F, and 0.23 Å above the bare face's. Of the atoms in its outer 1 Å, 4 of 12 F have risen by 0.12 to 0.41 Å and 4 of 12 F have sunk by 0.14 to 0.58 Å. The rest have kept their heights within 0.1 Å."]}, "run_times": ["search of a film's placings with PET-MAD (172 atoms): 257 s on 16 vCPUs (AMD EPYC).", "r²SCAN+rVV10 relaxation of a slab, 5 runs (64 to 172 atoms): 44 to 1,089 s each on 16 vCPUs (AMD EPYC, Intel Xeon).", "r²SCAN+rVV10 levels of a slab (172 atoms): 144 s on 16 vCPUs (AMD EPYC)."]}